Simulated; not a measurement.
{"formula": "RbCaZnCl5", "space_group": "C2/c", "property": "Bader charges", "method": {"name": "r²SCAN+rVV10, with Bader's analysis of the density", "program": "our DFT code", "known_error": "In our tests on over 100 crystals, our DFT code's and VASP's mean charges of an element differed by 0.01 e in the median, and by about 0.3 e at most, in perchlorates, where our DFT code's match a calculation with all the electrons."}, "notes": ["Sites are numbered by element in the order of the structure's list, and are given only where an element's atoms differ by 0.05 e or more.", "A Bader charge is not an oxidation state: in a salt it's usually smaller, and in an alloy it also counts how the atoms share the space.", "Our own script averages the atoms' charges, and gives any maximum of the density on a bond between two like atoms of a non-metal or metalloid to those atoms.", "The remaining notes are on the crystal's structure and ground state.", "The gap of a halide in r²SCAN+rVV10 is typically 25 to 35% too narrow, by our tests."], "structure": {"cell": {"a": 8.867, "b": 11.939, "c": 9.561, "beta": 113.05}, "sites": [["Rb", "4e", 0, 0.3499, 0.25], ["Ca", "4a", 0, 0, 0], ["Zn", "4e", 0, 0.686, 0.25], ["Cl", "4e", 0, 0.0869, 0.25], ["Cl", "8f", 0.1157, 0.2094, 0.6209], ["Cl", "8f", 0.1808, 0.4244, 0.9357]], "relaxed_in": "r²SCAN+rVV10", "starting_structure": "a calculated one from the Alexandria database"}, "values": {"mean_charges_e": {"Rb": 0.88, "Ca": 1.6, "Zn": 1.19, "Cl": -0.73}, "charges_of_unlike_sites_e": {"Cl1": -0.8, "Cl2": -0.72, "Cl3": -0.72}, "mean_basin_volumes_Å3": {"Rb": 28.6, "Ca": 13.1, "Zn": 12.6, "Cl": 35.1}}, "ground_state": {"method": "r²SCAN+rVV10", "program": "our DFT code", "energy_above_hull_meV_per_atom": 17, "magnetic_order": "none"}, "run_times": {"this_property": ["Our DFT code, r²SCAN+rVV10 single point with Bader charges (16 atoms, 100 k-points): 16 s on 16 vCPUs (Intel Xeon)."]}}